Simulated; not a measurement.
{"formula": "Pd8Ga2P", "space_group": "C2/m", "property": "orbital make-up of the electronic states", "method": {"name": "r²SCAN, with Löwdin's projections of the states", "program": "our DFT code", "known_error": "In our tests on 61 crystals, our DFT code and VASP agreed within 0.05 eV on a centre and 1 point on a share nine times in ten, but another choice of orbitals often changes a share by 10 to 60% of itself, and typically moves a centre by 0.1 eV, or by 0.3 for an early metal's d and 0.7 for a metal's p."}, "notes": ["Our DFT code projects the states on free atoms' orbitals, made orthogonal by Löwdin's method, and our own script averages over energy, so counts and shares are approximate.", "A shell's centre is the mean energy of the middle 80% of its filled states, over all its element's atoms, and its marks are the means around their 10% and 90% points. Its count includes its share of the bonds, so a formally empty shell has one too.", "Energies are from the Fermi level, and states are counted down to −12 eV, or −17 for Ga 4s, Ga 4p and P 3p. A shell may have gaps between its marks, so its centre is a mean and needn't be a level. Weight in a distant band can pull a mark far out, and the centre too.", "Densities of states are of both spins, and are converged to about 5%, except beside narrow peaks and in dips. Those at the Fermi level are averaged over about 0.1 eV, so beside a steep edge they take in its tail.", "The rest of the states lies in shells that aren't named, such as most elements' outer s, or in no orbital, as between the atoms. Most metals' empty p shells aren't projected on, so their neighbours' counts and shares take in part of that weight."], "structure": {"cell": {"a": 15.275, "b": 4.101, "c": 5.444, "beta": 106.76}, "sites": [["Pd", "4i", 0.098, 0, 0.4262], ["Pd", "4i", 0.149, 0, 0.9612], ["Pd", "4i", 0.2861, 0, 0.6983], ["Pd", "4i", 0.4775, 0, 0.2286], ["Ga", "4i", 0.3173, 0, 0.2773], ["P", "2a", 0, 0, 0]], "relaxed_in": "r²SCAN", "starting_structure": "a calculated one from the Alexandria database"}, "values": {"filled_shells": {"Pd 4d": {"electrons_per_atom": 9.3, "centre_eV": -2.98, "lower_mark_eV": -5.1, "upper_mark_eV": -1.2}, "Ga 4s": {"electrons_per_atom": 1.2, "centre_eV": -7.08, "lower_mark_eV": -8.7, "upper_mark_eV": -1.6}, "Ga 4p": {"electrons_per_atom": 2.1, "centre_eV": -3.8, "lower_mark_eV": -5.9, "upper_mark_eV": -0.8}, "P 3p": {"electrons_per_atom": 3.4, "centre_eV": -5.39, "lower_mark_eV": -6.6, "upper_mark_eV": -1.2}}, "states_at_the_fermi_level_per_eV_per_atom": 0.3, "mean_states_per_eV_per_atom_in_ranges_from_the_fermi_level": {"−1.5 to 0 eV": 0.85, "−0.3 to 0 eV": 0.32, "0 to 0.3 eV": 0.31, "0 to 1.5 eV": 0.3}, "shares_at_the_fermi_level_percent": {"Pd 4d": 54, "Ga 4p": 17, "P 3p": 11, "Ga 4s": 3, "the rest": 15}, "states_at_the_fermi_level_per_eV_per_atom_of_its_element": {"Pd 4d": 0.22, "Ga 4s": 0.053, "Ga 4p": 0.28, "P 3p": 0.36}}, "ground_state": {"method": "r²SCAN", "program": "our DFT code", "energy_above_hull_meV_per_atom": 24, "magnetic_order": "none"}, "notes_on_the_results": {"notes": ["Within 1.5 eV of the Fermi level the density of states, per eV and atom and averaged over about 0.1 eV, is highest (1.75) at the lower end of that range. Within 1.5 eV of the Fermi level it is lowest (0.25) at +0.90 eV."]}, "run_times": {"this_property": ["Our DFT code, r²SCAN single point with density of states (11 atoms, 567 k-points, 3,757-point k-mesh for the density of states): 2.4 min on 16 vCPUs (Intel Xeon)."]}}